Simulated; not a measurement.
{"formula": "SrCo2(PO4)2", "space_group": "P-1", "property": "refractive index and optical absorption", "method": {"name": "r²SCAN+U by independent particles, moved to HSE06's gap, without excitons, local fields, phonons or spin–orbit coupling", "program": "dft", "known_error": "We have no test on magnets, and in our tests on 54 other crystals with direct gaps over 1.2 eV, it missed the refractive index measured below the gap by 3% on average."}, "notes": ["In a magnet one shift for all transitions is crude, and those within an ion's own shell, which colour many such crystals, are missing.", "The onsets share the error of HSE06's gap. In our tests on 44 magnetic insulators of 3d metals, HSE06 missed the measured gap, mostly an edge of absorption, by 0.7 eV on average, and was usually too wide.", "Coordinates of k are in the reciprocal axes of the conventional cell.", "The remaining notes are on the crystal's structure and ground state.", "In our tests on oxides, the gap in r²SCAN with a U missed measured ones by 0.5 eV on average, and was about as often too wide as too narrow.", "r²SCAN+U can choose the wrong magnetic order, or give one to a crystal that really has none."], "values": {"refractive_index_at_long_wavelengths": 1.64, "electronic_permittivity": 2.7, "refractive_index_at_589_nm": 1.66, "refractive_index_at_589_nm_by_polarisation": {"at 55° from b": 1.64, "at 38° from a": 1.66, "at 39° from b": 1.67}, "birefringence_at_long_wavelengths": 0.031, "birefringence_at_589_nm": 0.033, "abbe_number": 56, "onset_of_direct_absorption_at_1_per_μm_eV": 5.14, "onset_above_band_gap_eV": 0.32, "onset_of_direct_absorption_at_10_per_μm_eV": 6.47, "direct_absorption_at_589_nm_per_μm": 0, "efficiency_of_an_ideal_solar_cell_0.5_μm_thick_by_direct_absorption_percent": 0.0}, "structure": {"cell": {"a": 5.02, "b": 8.661, "c": 9.294, "alpha": 114.27, "beta": 102.92, "gamma": 92.97}, "sites": [["Sr", "2i", 0.225, 0.2336, 0.0531], ["Co", "2i", 0.1592, 0.4174, 0.706], ["Co", "2i", 0.3845, 0.1082, 0.4145], ["P", "2i", 0.106, 0.7805, 0.6894], ["P", "2i", 0.3066, 0.7081, 0.187], ["O", "2i", 0.0088, 0.3347, 0.8414], ["O", "2i", 0.0092, 0.6196, 0.7066], ["O", "2i", 0.0267, 0.9355, 0.8186], ["O", "2i", 0.0695, 0.2313, 0.4783], ["O", "2i", 0.3553, 0.7538, 0.0535], ["O", "2i", 0.4165, 0.7958, 0.6992], ["O", "2i", 0.423, 0.8662, 0.3588], ["O", "2i", 0.4406, 0.5568, 0.2007]], "relaxed_in": "r²SCAN+U (U = 2.3 eV on Co)", "starting_structure": "a calculated one from the Materials Project"}, "ground_state": {"method": "r²SCAN+U", "program": "dft", "energy_above_hull_meV_per_atom": 0, "magnetic_order": "ferrimagnetic"}, "notes_on_the_results": {"notes": ["Every transition is moved up by 1.16 eV, which makes the least direct gap 5.06 eV, as in HSE06. The band gap in HSE06 is 4.81 eV, and without a phonon or the flip of a spin nothing is absorbed between the two.", "The transition across r²SCAN+U's least direct gap, at a point near k = (0.47, −0.24, 0.16), is forbidden or nearly so: its Kane energy 2|p|²/m is under 0.01 eV. No transition at that point up to 3.0 eV higher has a mean Kane energy of 1 eV.", "Some polarisation reaches 1 per μm at 5.12 eV, and at 5.30 eV all of them do, a spread of 0.18 eV. The first polarisation lies at 49° from b and the last at 9° from a, 78° apart.", "The remaining notes are on the crystal's structure and ground state.", "Its opposed Co moments are equal, as in an antiferromagnet, and it counts as ferrimagnetic only because no symmetry relates their sites."]}, "run_times": {"this_property": ["HSE06 single point with band energies (26 atoms, 16 k-points, bands at 3 k-points, spin-polarised): 69 s on 16 vCPUs (AMD EPYC).", "r²SCAN+U single point with independent-particle optics, 2 runs (26 atoms, 128 k-points, spin-polarised): 2.4 min (1 k-point for the optics, 75 empty bands) and 18 min (107 empty bands) on 16 vCPUs (AMD EPYC).", "Together these used 5.8 vCPU-hours."]}}